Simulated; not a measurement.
{"formula": "Ba7CuAu4", "space_group": "Cm", "property": "Bader charges", "method": {"name": "r²SCAN, with Bader's analysis of the density", "program": "our DFT code", "known_error": "In our tests on over 100 crystals, our DFT code's and VASP's mean charges of an element differed by 0.01 e in the median, and by about 0.3 e at most, in perchlorates, where our DFT code's match a calculation with all the electrons."}, "notes": ["Sites are numbered by element in the order of the structure's list, and are given only where an element's atoms differ by 0.05 e or more.", "A Bader charge is not an oxidation state: in a salt it's usually smaller, and in an alloy it also counts how the atoms share the space.", "Our own script averages the atoms' charges, and gives any maximum of the density on a bond between two like atoms of a non-metal or metalloid to those atoms.", "Electrons between the atoms, as in an electride, count as an atom's unless the density has a maximum there.", "The values leave out spin–orbit coupling."], "values": {"mean_charges_e": {"Ba": 1.09, "Cu": -1.37, "Au": -1.57}, "charges_of_unlike_sites_e": {"Ba1": 1.05, "Ba2": 1.07, "Ba3": 1.12, "Ba4": 1.12, "Ba5": 1.07, "Ba6": 1.13, "Ba7": 1.09, "Au1": -1.54, "Au2": -1.6, "Au3": -1.6, "Au4": -1.53}, "mean_basin_volumes_Å3": {"Ba": 35.5, "Cu": 42.6, "Au": 48.5}}, "structure": {"cell": {"a": 15.513, "b": 4.582, "c": 14.067, "beta": 104.02}, "sites": [["Ba", "2a", 0, 0, 0], ["Ba", "2a", 0.0805, 0, 0.5662], ["Ba", "2a", 0.3009, 0, 0.4254], ["Ba", "2a", 0.3861, 0, 0.7338], ["Ba", "2a", 0.5418, 0, 0.2816], ["Ba", "2a", 0.6941, 0, 0.8329], ["Ba", "2a", 0.779, 0, 0.1405], ["Cu", "2a", 0.1571, 0, 0.2073], ["Au", "2a", 0.0401, 0, 0.7832], ["Au", "2a", 0.3386, 0, 0.9687], ["Au", "2a", 0.7419, 0, 0.5981], ["Au", "2a", 0.9241, 0, 0.3571]], "relaxed_in": "r²SCAN", "starting_structure": "a calculated one from the Alexandria database"}, "ground_state": {"method": "r²SCAN", "program": "our DFT code", "energy_above_hull_meV_per_atom": 46, "magnetic_order": "none"}, "run_times": {"this_property": ["Our DFT code, r²SCAN single point with Bader charges (12 atoms, 225 k-points): 43 s on 16 vCPUs (AMD EPYC)."]}}